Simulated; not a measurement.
{"formula": "Ti2CrSi2", "space_group": "P4/mbm", "property": "magnetic ordering temperature, exchange couplings and magnons", "method": {"name": "r²SCAN linear response, with a classical Monte Carlo", "program": "The DFT code and UppASD 6.0.2"}, "notes": ["The spins are turned slightly, with all the electrons free to relax, and the energy is mapped on E = −Σ J e·e over pairs of unit vectors, so a positive J favours parallel spins.", "The model leaves out anisotropy, which can hold a collinear order against a small gain.", "The Curie–Weiss temperature is much rougher than an ordering temperature, and can have the wrong sign where couplings compete.", "A coupling's neighbours are the number of such pairs that an atom of its first site has, on average.", "The remaining notes are on the crystal's structure and ground state.", "r²SCAN puts the magnetic metals Cr, Fe and Co too low in energy beside many of their compounds, so one that has been made can seem unstable, most of all where that element is among its competing phases.", "r²SCAN can give a metal moments that are too large, or that the real one lacks, and can choose the wrong order."], "caution": "Some of these results are doubtful; see the notes after them.", "structure": {"cell": {"a": 6.355, "c": 3.531}, "sites": [["Ti", "4g", 0.1707, 0.6707, 0], ["Cr", "2b", 0, 0, 0.5], ["Si", "4h", 0.3685, 0.8685, 0.5]], "relaxed_in": "r²SCAN", "starting_structure": "a calculated one from the Alexandria database"}, "values": {"curie_temperature_K": null, "mean_field_temperature_K": null, "curie_weiss_temperature_K": 430, "model_keeps_the_order": false, "magnon_bandwidth_meV": null, "mean_spins_by_hirshfeld_partitioning_μB": {"Cr": 1.69}, "chief_couplings": [{"pair": "Cr–Cr", "distance_Å": 3.53, "neighbours": 2, "J_meV": -16.3}, {"pair": "Cr–Cr", "distance_Å": 4.49, "neighbours": 4, "J_meV": -1.0}, {"pair": "Cr–Cr", "distance_Å": 5.71, "neighbours": 8, "J_meV": 12.1}, {"pair": "Cr–Cr", "distance_Å": 7.06, "neighbours": 2, "J_meV": 19.9}, {"pair": "Cr–Cr", "distance_Å": 7.27, "neighbours": 8, "J_meV": 2.3}, {"pair": "Cr–Cr", "distance_Å": 8.37, "neighbours": 8, "J_meV": 1.3}, {"pair": "Cr–Cr", "distance_Å": 10.59, "neighbours": 2, "J_meV": -7.8}]}, "ground_state": {"method": "r²SCAN", "program": "dft", "energy_above_hull_meV_per_atom": 46, "magnetic_order": "ferromagnetic"}, "notes_on_the_results": {"notes": ["In this calculation it is a metal. The moment on Ti (0.51 μB) counts as induced, and not as a spin. Induced moments are by Hirshfeld's partitioning. The spins of Cr are given the atoms' own moments, by Hirshfeld's partitioning, since the DFT code's figure for the moment that turns with each is much smaller, or of the other sign. The magnons depend on that choice, and are rough.", "All of one atom's couplings add up to: Cr +111 meV. The model fades them out between 12 and 24 Å, and each sum is of the faded ones, though the chief couplings are given whole.", "Cooled in UppASD, the model ends in another collinear order, 31 meV per spin below this order. That gain is 35.5% of the cooled state's energy. In that state the Cr–Cr pairs at 3.53 Å that are parallel in this order have a mean cosine of −1.00, and the Cr–Cr pairs at 7.27 Å that are parallel in this order have a mean cosine of −1.00.", "In a classical Monte Carlo (UppASD) the cooled state orders at 540 K, against 667 K in mean field. Since that state isn't the collinear order that was calculated, neither of its temperatures is given as a value. Couplings from small turns may not hold so far from the calculated order, so they suggest only that turning some spins would lower it.", "The response is on a k-mesh of 686 points, with a smearing of 0.1 eV.", "A metal's distant couplings converge slowly. In our test on 142 metals of up to 16 atoms, by the force theorem, a k-mesh 1.5 times as fine, with the couplings faded out by 36 Å, changed the mean-field temperature by a median 1%. It changed those stiffnesses and magnon speeds that we would give as values by a median 3%, and one in ten by over 14%, and it reversed the order's stability against small turns in 9 of the metals."]}, "run_times": {"this_property": ["r²SCAN single point (10 atoms, 108 k-points, spin-polarised, light settings): 9 s on 4 vCPUs (Intel Xeon).", "r²SCAN single point with exchange couplings (10 atoms, 686 k-points, spin-polarised): 8.0 min on 8 vCPUs (Intel Xeon).", "UppASD, classical Heisenberg Monte Carlo temperature scan with the model's ground state (2 spins and 836 couplings per cell, supercells of some thousands of spins): 9.8 min on 2 vCPUs (AMD EPYC).", "Together these used 84 vCPU-minutes."]}}